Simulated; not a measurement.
{"step": "Si• + HCl → Si–Cl + H", "site": "a dangling bond on Si, backed by two Si and one O", "place": "0.6 Å into the Si from interface 2, the lower (001) face of Si under Al₂O₃", "stack": "Al₂O₃ on Si(001)", "series": ["a molecule that passivates one dangling bond and frees an H atom (at H120, a dangling bond on Si, backed by two Si and one O) in a stack of Al₂O₃ on Si(001), by the molecule", "the step X• + HCl → X–Cl + H (X is the site's own atom), at the dangling bonds in a stack of Al₂O₃ on Si(001)"], "model": "The clean cell has 255 atoms and is 10.9 × 10.9 Å in the plane. It repeats 17 Å of Si and 15 Å of amorphous Al₂O₃, with no vacuum. The cell is a periodic stack of 17 Å of Si(001), at its own r²SCAN lattice in the plane, and 15 Å of amorphous Al₂O₃, of about 3.2 g/cm³. The channel's two faces have 24 Si–O and 4 Si–H bonds, and 2 Si–Si between their own atoms. The film has just enough oxygen to close every shell. The learned potentials NEP89 and PET-MAD melted the film and cooled it over about 110 ps, with restraints that kept the faces' chosen bonds, the layers and a small dipole, and kept it from crystallising. It was chosen from several such quenches for a clean gap and a weak field in the channel, in r²SCAN. r²SCAN made and undid 12 defects in it, to let it settle, and relaxed its atoms and its period. A real interface has many local structures, and this is only one model. The disorder of so small a cell leaves a built-in field of about 0.7 V/nm in the film, in HSE06, which shifts its levels with depth.", "method": "Plane-wave PAW DFT in our DFT code, with waves that fade out about a cutoff of 510 eV and end at 561, the one k-point (¼, ¼, ¼) and 0.01 eV of Gaussian smearing. A model of springs sketched routes for this step, with its possible partners and the sides from which they meet. PET-MAD and another learned potential followed those, and proposed 6 routes. The meta-GGA r²SCAN took a single point at each one's top, and relaxed the ends of the lowest 5, with all atoms free in a fixed lattice. It ran a climbing-image nudged elastic band of five inner images on 2 of them, and the one with about the lowest top is given, with a preference for the named bonds and for low ends. The screened hybrid HSE06 then relaxed that route's ends and band again. The values in the double range-separated hybrid HISS and the long-range corrected hybrid LC-ωPBE are single points on HSE06's structures. The values in r²SCAN+rVV10 and the GGA RPBE are single points on r²SCAN's structures. The periodic images of each stage's fitted dipole are removed by this study's own model of layered dielectrics. Every functional's start, top and end were solved with a search for lower electronic states. This is one step at one site of one model, and another mechanism can be lower. The energies have no vibrations, tunnelling or temperature.", "known_errors": "Against 10 measured activation energies of H₂'s reaction with dangling bonds and of the H's loss, with zero-point terms, HSE06 was 0.35 eV off on average (16% of their size). That missed our marks, but beat predicting no change between like cases. The others' mean misses were: HISS 0.36 eV (17%), r²SCAN 0.39 eV (18%). At the Si and Ge of a channel, its barriers counted from H₂ in the gas were on average 0.33 eV too low (21%), and its energies to free an H atom 0.48 eV too high (18%). Some of the measured barriers count from H₂ dissolved in the oxide, which could move that first error by 0.1 eV (6%) either way. Those are all in Si, SiGe, SiC or SiO₂, and no other material's, passivant's or step's energy was checked. In 162 cases drawn at random, a wider search from another seed found a top over 0.1 eV lower in r²SCAN for 11, by up to 1.05 eV (65% of its barrier). In 124 cases, VASP's r²SCAN barrier on the same structures differed by 0.01 eV on average (0.9%). A site alone was relaxed once from the clean stack's structure, with no search for lower forms. ", "notes": ["In HSE06 and r²SCAN the H that is given off ends bonded to Si11, and not as a free atom.", "In HSE06 and r²SCAN the program warned that an end may lie above its minimum, which would make the barrier from it too low.", "In HSE06 the path passes a well of at least 0.24 eV, so it is more than one step, and only one of its tops was climbed.", "In r²SCAN the path from the start has to climb at least 0.64 eV out of a well past the top, which is more than its barrier. So no rate is given that way.", "In r²SCAN the path passes a well of at least 0.64 eV, so it is more than one step, and only one of its tops was climbed.", "In r²SCAN the path dips at least 0.10 eV under its start on that side of the top, so the barrier from that dip is higher.", "In r²SCAN the path dips at least 0.25 eV under its end on that side of the top, so the barrier from that dip is higher."], "conventions": "The reaction energy is the end's less the start's. Each is this route's own local minimum, with the reactants or the products side by side, and their lowest form can lie well under it. Atoms keep their numbers in the clean stack, but for added ones and the site's own H, which follow those, and z runs across the layers. Each near atom is given in one periodic image, so a bond may cross the cell's edge. An IAO charge is an atom's charge in our DFT code's intrinsic atomic orbitals.", "bonds_in_HSE06": {"broken": ["Si11–Si20", "Cl256–H257"], "formed": ["Si2–Cl256", "Si11–H257"]}, "barrier_eV": {"HSE06": 0.17, "HISS": 0.07, "LC-ωPBE": 0.03, "r²SCAN": 0.17, "r²SCAN+rVV10": 0.17, "RPBE": 0.32}, "reverse_barrier_eV": {"HSE06": 1.31, "HISS": 1.4, "LC-ωPBE": 1.4, "r²SCAN": 1.37, "r²SCAN+rVV10": 1.35, "RPBE": 1.23}, "reaction_energy_eV": {"HSE06": -1.15, "HISS": -1.33, "LC-ωPBE": -1.38, "r²SCAN": -1.21, "r²SCAN+rVV10": -1.18, "RPBE": -0.9}, "eV over the neutral dangling bond alone and HCl in the gas": {"start": {"HSE06": 0.88, "HISS": 0.94, "LC-ωPBE": 1.01, "r²SCAN": 0.65, "r²SCAN+rVV10": 0.34, "RPBE": 1.3}, "top": {"HSE06": 1.05, "HISS": 1.01, "LC-ωPBE": 1.03, "r²SCAN": 0.82, "r²SCAN+rVV10": 0.51, "RPBE": 1.63}, "end": {"HSE06": -0.27, "HISS": -0.39, "LC-ωPBE": -0.37, "r²SCAN": -0.55, "r²SCAN+rVV10": -0.84, "RPBE": 0.4}}, "eV over the neutral passivated site alone and a free H atom": {"start": {"HSE06": 0.45, "HISS": 0.63, "LC-ωPBE": 0.73, "r²SCAN": 0.34, "r²SCAN+rVV10": 0.26, "RPBE": 0.31}, "top": {"HSE06": 0.62, "HISS": 0.71, "LC-ωPBE": 0.76, "r²SCAN": 0.51, "r²SCAN+rVV10": 0.43, "RPBE": 0.63}, "end": {"HSE06": -0.69, "HISS": -0.7, "LC-ωPBE": -0.64, "r²SCAN": -0.86, "r²SCAN+rVV10": -0.92, "RPBE": -0.6}}, "reaction_energy_between_the_separated_parts_eV": {"HSE06": 0.43, "HISS": 0.31, "LC-ωPBE": 0.28, "r²SCAN": 0.31, "r²SCAN+rVV10": 0.08, "RPBE": 1.0}, "agreement_of_the_functionals": {"spread_of_the_barrier": "0.29 eV, or 171% of HSE06's barrier", "all_give_the_reaction_energy_one_sign": true}, "paths": {"HSE06": {"distance_along_it_angstrom": [0.0, 1.72, 3.74, 5.51, 7.09, 9.27, 11.75], "uncorrected_energy_eV": [0.0, 0.17, -0.97, -0.78, -0.74, -0.76, -1.14], "lengths_angstrom": {"Si2–Cl256": [3.11, 3.02, 3.09, 2.21, 2.14, 2.15, 2.14], "Si11–Si20": [2.39, 2.39, 2.38, 2.38, 2.38, 2.39, 3.29], "Si11–H257": [6.74, 5.33, 4.92, 3.8, 2.67, 1.64, 1.52], "Cl256–H257": [1.32, 1.3, 2.23, 2.6, 3.63, 5.02, 6.11]}}, "r²SCAN": {"distance_along_it_angstrom": [0.0, 0.81, 2.62, 4.93, 6.66, 9.22, 12.0], "uncorrected_energy_eV": [0.0, -0.1, 0.17, -1.45, -0.88, -0.81, -1.2], "lengths_angstrom": {"Si2–Cl256": [3.1, 2.8, 3.02, 2.98, 2.24, 2.16, 2.15], "Si11–Si20": [2.4, 2.39, 2.39, 2.37, 2.38, 2.38, 3.2], "Si11–H257": [6.77, 6.99, 5.34, 4.88, 3.83, 1.62, 1.52], "Cl256–H257": [1.33, 1.39, 1.3, 2.54, 2.61, 4.69, 6.13]}}}, "hydrogen's_vibrations_in_r²SCAN": {"moving_atoms_with_all_others_held": ["H257"], "harmonic_modes_per_cm": {"start": [531, 732, 2219], "top": ["375i", 369, 2556], "end": [620, 716, 1945]}, "zero_point_energy_to_add_eV": {"barrier": {"H": -0.034, "D": -0.024}, "reverse_barrier": {"H": -0.022, "D": -0.016}, "reaction_energy": {"H": -0.012, "D": -0.009}}}, "rates": {"about": "Estimates as (kT/h) exp(−barrier/kT), with any zero-point term above, and with no entropy or tunnelling. They are for atoms that already lie as at that end, so the supply of a reactant isn't in them. A barrier under 0.15 eV has none, nor has a path with no top between its ends, or an end that is held or that lies over a dip. The isotope ratio is from the harmonic partition functions of the modes above. An error of 0.1 eV is a factor of 18 at 125 °C, and of 6 at 400 °C.", "reverse at 125 °C": {"log10_per_second": {"HSE06": -3.4, "HISS": -4.5, "LC-ωPBE": -4.5}, "spread_in_decades": 1.1, "rate_over_that_with_D_for_every_moving_H": 1.2}, "reverse at 400 °C": {"log10_per_second": {"HSE06": 3.5, "HISS": 2.8, "LC-ωPBE": 2.8}, "spread_in_decades": 0.7, "rate_over_that_with_D_for_every_moving_H": 1.3}}, "electrons_in_HSE06": {"gap of Si, eV": 1.13, "start": {"iao_charges": {"Cl256": -0.14, "H257": 0.24, "Si2": 0.53}, "hirshfeld_spins": {"Si2": 0.34, "O116": 0.06}, "localised orbitals over the valence edge of Si": [{"eV": 0.49, "spin": "up", "filling": 1.0, "largest_shares": {"Si2": 0.31, "O116": 0.05, "Si17": 0.05, "Si9": 0.05}}]}, "top": {"iao_charges": {"Cl256": -0.07, "H257": 0.2, "Si2": 0.48}, "hirshfeld_spins": {"Si2": 0.47, "Cl256": 0.07}, "localised orbitals over the valence edge of Si": [{"eV": 0.39, "spin": "up", "filling": 1.0, "largest_shares": {"Si2": 0.37, "Si10": 0.07, "Si9": 0.07}}]}, "end": {"iao_charges": {"Cl256": -0.2, "H257": -0.09, "Si2": 0.82}, "hirshfeld_spins": {"Si20": 0.45}, "localised orbitals over the valence edge of Si": [{"eV": 0.89, "spin": "down", "filling": 0.0, "largest_shares": {"Si20": 0.37}}]}}, "ends_in_HSE06": {"start": [{"atom": "Cl256", "bonds_angstrom": {"H257": 1.32}}, {"atom": "H257", "bonds_angstrom": {"Cl256": 1.32}}, {"atom": "Si2", "bonds_angstrom": {"O116": 1.657, "Si10": 2.292, "Si9": 2.305}, "bond_angles_degrees": [118.8, 119.7, 120.7]}], "end": [{"atom": "Cl256", "bonds_angstrom": {"Si2": 2.141}}, {"atom": "H257", "bonds_angstrom": {"Si11": 1.518}}, {"atom": "Si2", "bonds_angstrom": {"O116": 1.638, "Cl256": 2.141, "Si10": 2.306, "Si9": 2.328}, "bond_angles_degrees": [98.0, 103.9, 110.3, 110.9, 115.8, 117.4]}]}, "near_atoms_in_HSE06_angstrom": {"start": {"H257": [1.2, -0.76, -0.49], "Cl256": [-0.08, -0.98, -0.26], "Si2": [-2.35, 0.39, 1.38], "O125": [1.05, 2.14, -0.78], "Si10": [-0.34, 1.22, 2.11], "O179": [1.19, 0.32, -2.88], "Al229": [0.58, 1.94, -2.41], "O124": [2.95, -0.35, -0.68], "O147": [-2.77, -0.76, -1.86], "O116": [-3.13, 1.15, 0.13], "Si13": [2.39, -1.85, 1.97], "Al133": [2.88, 0.18, -2.33], "Al145": [-1.69, -1.91, -2.8], "O217": [0.02, -2.15, -3.08], "O123": [1.32, -3.55, -0.99], "Si6": [3.87, -0.59, 0.65], "Si5": [1.57, -3.67, 0.61], "Si9": [-3.11, -1.66, 2.11], "Si20": [-1.75, 2.53, 3.45], "Si3": [-4.33, 2.23, 0.65], "O119": [-4.12, -3.01, -0.76], "O122": [-1.91, -4.72, -0.25], "Si11": [-3.1, 3.82, 1.96], "Si4": [-1.44, 5.1, 0.86], "Al163": [-3.09, -4.39, -1.41], "Si17": [-4.49, -0.28, 3.45], "O121": [-5.17, 2.64, -0.65], "H126": [3.73, 5.18, -0.56], "O203": [-3.91, 5.15, -1.93], "Si16": [5.02, -4.34, 2.04], "Si19": [-4.43, 5.18, 3.32]}, "top, those over 0.1 Å from the start": {"H257": [0.0, 0.0, 0.0], "Cl256": [0.22, -1.21, -0.42], "Si2": [-2.13, 0.11, 0.95], "O124": [3.11, -0.23, -0.65], "O116": [-3.22, 1.14, 0.28]}, "end, those over 0.1 Å from the start": {"H257": [-4.31, 5.03, 0.49], "Cl256": [-0.64, -1.04, -0.33], "Si2": [-1.92, 0.04, 0.99], "O124": [3.06, -0.27, -0.64], "O147": [-2.89, -0.67, -1.98], "O116": [-2.97, 1.08, 0.28], "Si20": [-1.64, 2.46, 3.55], "Si3": [-4.23, 2.13, 0.64], "O122": [-1.7, -4.67, -0.41], "Si11": [-3.44, 4.22, 1.44], "Si4": [-1.38, 5.17, 0.78], "O121": [-5.1, 2.44, -0.65], "O203": [-3.81, 5.19, -2.03]}}, "other_routes_in_r²SCAN": ["Its top lies 0.10 eV under the given one's, and in it Cl256–H257 doesn't change as named."], "run_times": ["r²SCAN relaxation in our DFT code (255 atoms): 63 s on 16 vCPUs (AMD EPYC).", "r²SCAN single point with a search for lower states in our DFT code, 2 runs (254 to 255 atoms): 123 to 339 s each on 16 vCPUs (AMD EPYC, Intel Xeon).", "sketches of the reaction's routes from a model of springs: 5 s on 2 vCPUs (AMD EPYC).", "searches for saddles and their ends with a learned potential, and not DFT (256 atoms): 60 s on one shared H100.", "r²SCAN single point in our DFT code, 6 runs (256 atoms): 83 to 381 s each on 16 vCPUs (Intel Xeon).", "r²SCAN relaxation of a reaction's end in our DFT code, 16 runs (254 to 256 atoms): 140 to 1,439 s each on 16 vCPUs (AMD EPYC, Intel Xeon, Intel Xeon 6975P-C, Intel Xeon Platinum 8488C).", "search of the reaction's routes with the learned potential PET-MAD (256 atoms): 1,156 s on 16 vCPUs (AMD EPYC).", "r²SCAN elastic band in our DFT code, 2 runs (256 atoms): 7,337 to 7,650 s each on 16 vCPUs (Intel Xeon).", "r²SCAN relaxation of a reaction's end in our DFT code, 3 runs (255 to 256 atoms): 10 to 31 s each on one H100.", "r²SCAN single point with a search for lower states in our DFT code, 4 runs (255 to 256 atoms): 11 to 13 s each on one H100.", "HSE06 relaxation in our DFT code (255 atoms): 289 s on 16 vCPUs (AMD EPYC).", "HSE06 single point with a search for lower states in our DFT code (255 atoms): 433 s on 32 vCPUs (AMD EPYC).", "HSE06 relaxation of a reaction's end in our DFT code, 4 runs (254 to 256 atoms): 15 to 31 s each on one H100.", "HSE06 elastic band in our DFT code (256 atoms): 424 s on one H100.", "HSE06 single point with a search for lower states in our DFT code, 5 runs (254 to 256 atoms): 32 to 37 s each on one H100.", "HISS single point with a search for lower states in our DFT code, 5 runs (254 to 256 atoms): 48 to 50 s each on one H100.", "HISS single point with a search for lower states in our DFT code (255 atoms): 512 s on 32 vCPUs (AMD EPYC).", "RPBE single point with a search for lower states in our DFT code, 5 runs (254 to 256 atoms): 10 to 12 s each on one H100.", "RPBE single point with a search for lower states in our DFT code (255 atoms): 220 s on 16 vCPUs (Intel Xeon).", "r²SCAN+rVV10 single point with a search for lower states in our DFT code, 5 runs (254 to 256 atoms): 11 to 14 s each on one H100.", "r²SCAN+rVV10 single point with a search for lower states in our DFT code (255 atoms): 202 s on 16 vCPUs (Intel Xeon).", "LC-ωPBE single point with a search for lower states in our DFT code, 5 runs (254 to 256 atoms): 66 to 83 s each on one H100.", "LC-ωPBE single point with a search for lower states in our DFT code (255 atoms): 66 s on one H200.", "r²SCAN displacements of hydrogen in our DFT code, 3 runs (256 atoms): 225 to 611 s each on 16 vCPUs (AMD EPYC, Intel Xeon)."]}